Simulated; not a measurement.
{"formula": "SiC", "space_group": "F-43m", "property": "the elastic constants, and the bulk, shear and Young's moduli", "method": {"name": "small strains, starting from the crystal as relaxed in r²SCAN", "program": "VASP 6.6.1", "run_in": "r²SCAN", "as_run": ["VASP strained the relaxed crystal, in r²SCAN."], "in_general": "The cell is strained slightly along each independent direction, its atoms are relaxed, and the elastic constants are read from the stresses, in the ground state's own method and magnetic order. The moduli are Hill's means for a dense polycrystal at 0 K. They say how a perfect crystal gives at first, and nothing of when it yields or breaks. Our DFT code, VASP or ABINIT gives the forces and stresses, and our own scripts fit the constants to them. Outside our DFT code they also relax the atoms, and they correct VASP's stress for its cutoff."}, "notes": ["VASP strained the relaxed crystal, in r²SCAN."], "values": {"bulk_modulus_in_GPa": 227, "shear_modulus_in_GPa": 204, "Young's_modulus_in_GPa": 471}, "structure": {"cell": {"a": 4.355}, "sites": [["Si", "4a", 0, 0, 0], ["C", "4c", 0.25, 0.25, 0.25]], "relaxed_in": "r²SCAN", "starting_structure": "a measured one from the Crystallography Open Database"}, "notes_on_the_results": {"notes": ["Elastic constants in GPa (atoms relaxed under strains of about 1%): C₁₁ = 414, C₁₂ = 133, C₄₄ = 263.", "A polycrystal, by Hill's mean: bulk modulus 227 GPa, shear modulus 204 GPa, Young's modulus 471 GPa, Poisson's ratio 0.15."]}, "run_times": {"this_calculation": ["The learned potential PET-OMat, finite-difference Hessian to precondition DFT's relaxation, 2 runs (2 atoms): 8 to 9 s each on 4 vCPUs (AMD EPYC).", "VASP, r²SCAN relaxation in a fixed cell for the elastic constants, 2 runs (2 atoms, 10×10×10 k-mesh, 2 steps): 29 to 31 s each on 4 vCPUs (AMD EPYC).", "Together these used 5.1 vCPU-minutes."]}}